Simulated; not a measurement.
{"formula": "K6Pb2O5", "space_group": "P-1", "property": "surface energy and band edges", "of": {"face": "(2 0 3)", "termination": "Pb (out of PbO), with half a plane of K12Pb2O8 at 0.32 Å, O (out of PbO) at 0.59 Å and PbO at 2.64 Å beneath it as cut"}, "method": {"name": "r²SCAN on a slab, with HSE06 for the band edges that are marked so", "program": "dft", "known_error": "In our tests on ten faces, ionisation energies were on average 0.4 eV off in HSE06 and 0.8 in r²SCAN, and up to 1.1 and 1.7 too low (MgO), and seven faces' affinities 0.3 and 0.4 eV off on average, and up to 0.9 and 1.2; the surface energy is untested."}, "notes": ["The band edges are the crystal's own, and leave out the face's states in the gap.", "The cut isn't flat, but goes round some atoms.", "The cut breaks 8.0 K–O (2.66 to 2.78 Å) and 1.8 Pb–O (2.28 Å) bonds per nm², for the two new faces together.", "The slab is bare and stoichiometric. A learned potential (PET-OMat) chose its cut and starting positions, from which r²SCAN relaxed it, with its middle held. A reconstruction may have been missed.", "The remaining notes are on the crystal's structure and ground state.", "The gap in r²SCAN is typically 20 to 30% too narrow, by our tests."], "structure": {"cell": {"a": 6.408, "b": 7.6, "c": 12.455, "alpha": 78.82, "beta": 84.11, "gamma": 87.73}, "sites": [["K", "2i", 0.0678, 0.3928, 0.1349], ["K", "2i", 0.0906, 0.8672, 0.1246], ["K", "2i", 0.185, 0.0507, 0.3771], ["K", "2i", 0.1958, 0.5122, 0.378], ["K", "2i", 0.2771, 0.7005, 0.6254], ["K", "2i", 0.4198, 0.407, 0.8835], ["Pb", "2i", 0.2569, 0.2103, 0.6363], ["Pb", "2i", 0.4116, 0.8704, 0.8543], ["O", "2i", 0.0147, 0.242, 0.5265], ["O", "2i", 0.1173, 0.3827, 0.743], ["O", "2i", 0.1467, 0.9483, 0.7446], ["O", "2i", 0.245, 0.6735, 0.9777], ["O", "2i", 0.4212, 0.3067, 0.2422]], "relaxed_in": "r²SCAN", "starting_structure": "a calculated one from the Materials Project", "slab": {"atoms": 156, "thickness_A": 15.8, "surface_cell": {"a": 7.6, "b": 29.79, "gamma": 96.8}}}, "values": {"surface_energy_J_per_m2": 0.39, "ionisation_energy_eV": 3.4, "electron_affinity_eV": 0.86, "ionisation_energy_hse06_eV": 3.77, "electron_affinity_hse06_eV": 0.68, "gap_at_face_eV": 0.65, "filled_surface_states_above_valence_top_eV": 0.68, "empty_surface_states_below_conduction_bottom_eV": 1.2, "tensile_surface_stress_averaged_over_directions_N_per_m": 0.2, "outer_atoms_move_out_from_slab_middle_A": {"Pb": 0.31}}, "ground_state": {"method": "r²SCAN", "program": "dft", "energy_above_hull_meV_per_atom": 0, "magnetic_order": "none"}, "notes_on_the_results": {"notes": ["The values leave out spin–orbit coupling, which takes the crystal's gap from 2.53 to 2.53 eV, and can move both band edges.", "Another cut of this face gives 0.38 J/m²."]}, "run_times": {"this_property": ["The learned potential PET-OMat, first guess at the structure, which DFT may not use (26 atoms): 11 s on 4 vCPUs (AMD EPYC).", "The learned potential PET-OMat, screening and relaxations of candidate slabs, 4 runs: from 3.1 min (at most 128 atoms, 1 face) to 13 min (at most 128 atoms, 18 faces) on 16 vCPUs, summing to 29 min.", "r²SCAN relaxation in a fixed cell, 11 runs (cell with vacuum): from 46 s (52 atoms, 6 k-points, 5 steps) to 9.6 min (156 atoms, 10 k-points, 6 steps) on 16 vCPUs (Intel Xeon), summing to 36 min.", "r²SCAN single point, 19 runs: from 14 s (52 atoms, 2 k-points, cell with vacuum) to 8.0 min (156 atoms, 16 k-points, cell with vacuum) on 16 vCPUs (Intel Xeon), summing to 40 min.", "r²SCAN single point with band energies, 7 runs: from 12 s (26 atoms, 18 k-points, bands at 1 k-point) to 14 min (156 atoms, 16 k-points, bands at 11 k-points, cell with vacuum) on 16 vCPUs (Intel Xeon), summing to 35 min.", "HSE06 single point with band energies (26 atoms, 18 k-points, bands at 4 k-points): 38 s on 32 vCPUs (AMD EPYC).", "HSE06 single point, 5 runs (cell with vacuum): from 47 s (52 atoms, 2 k-points) to 17 min (104 atoms, 4 k-points) on 16 vCPUs (Intel Xeon), summing to 47 min.", "Together these used 50 vCPU-hours.", "These runs were for 5 cuts of its faces together."]}}